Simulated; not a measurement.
{"formula": "Rb3CuMn2Cl9", "space_group": "C2/m", "property": "effective masses", "method": {"name": "r²SCAN+U without spin–orbit coupling or phonons, as the bare bands' conductivity masses, averaged over each edge's carriers at 300 K", "program": "The DFT code and BoltzTraP2 26.3.1", "known_error": "We have no test on magnets, whose masses depend strongly on the functional and the U."}, "notes": ["A carrier's mass is the harmonic mean over directions.", "The distance to the next band is the least at one k-point, among the states within 0.1 eV of the edge.", "The moments are held in their order, which a real crystal may have lost at 300 K. Another order, even of nearly the same energy, can halve or double a heavy mass.", "These masses can depend strongly on the U, and with the same U two codes differed by a quarter in one of our tests. Real carriers in such a crystal may hop as small polarons, which are left out.", "The remaining notes are on the crystal's structure and ground state.", "r²SCAN binds monovalent Cu in halides too weakly against divalent Cu and the metal, by 0.3 to 0.5 eV for each Cu atom in our tests against measurement. So it makes the real CuCl, CuBr and CuI unstable, and halides with less Cu too stable.", "r²SCAN+U can choose the wrong magnetic order, or give one to a crystal that really has none."], "caution": "Some of these results are doubtful; see the notes after them.", "structure": {"cell": {"a": 12.456, "b": 6.971, "c": 8.669, "beta": 92.15}, "sites": [["Rb", "2a", 0, 0, 0], ["Rb", "4i", 0.3298, 0, 0.6681], ["Cu", "2c", 0, 0, 0.5], ["Mn", "4i", 0.3374, 0, 0.1721], ["Cl", "2b", 0, 0.5, 0], ["Cl", "4e", 0.25, 0.25, 0], ["Cl", "4i", 0.185, 0, 0.3377], ["Cl", "8j", 0.0705, 0.2383, 0.6653]], "relaxed_in": "r²SCAN+U (U = 1.7 eV on Mn)", "starting_structure": "a calculated one from the Alexandria database"}, "values": {"electron_mass_mₑ": 0.79, "electron_masses_by_direction_mₑ": {"normal to the ab plane": 0.48, "along b": 0.66, "along a": 4.7}, "electron_density_of_states_mass_mₑ": 0.88, "effective_density_of_conduction_states_at_300_K_per_cm3": 2.1e+19, "distance_to_the_next_conduction_band_of_its_spin_eV": 3.55, "hole_mass_mₑ": 1.6, "hole_masses_by_direction_mₑ": {"at 3° from [10−1]": 0.76, "at 17° from [101]": 2.6, "along b": 4.8}, "hole_density_of_states_mass_mₑ": 3.5, "effective_density_of_valence_states_at_300_K_per_cm3": 1.6e+20, "distance_to_the_next_valence_band_of_its_spin_eV": 0.22}, "ground_state": {"method": "r²SCAN+U", "program": "dft", "energy_above_hull_meV_per_atom": 6, "magnetic_order": "antiferromagnetic", "kind_of_order_is_decided_in_this_method": false}, "notes_on_the_results": {"notes": ["The gap of these bands, 0.46 eV, is well under HSE06's, 1.53, but HSE06 can overstate the gaps of such compounds, so either may be the nearer.", "The real crystal may be a metal, without these band edges.", "The magnetic cell is twice as large as the crystal's primitive cell. That folds the bands, so the next band can be the same one, brought from another wavevector.", "The remaining notes are on the crystal's structure and ground state.", "The crystal's relaxation began in space group P-3m1 with 15 atoms in the primitive cell, and didn't keep that symmetry.", "Against the structure on which the magnetic orders were first compared, the lowest one's relaxation strains the crystal by up to 3.3% and shifts atoms by up to 0.25 Å.", "The crystal has moments on Cu, which has no U, and in our tests on such compounds the gap in r²SCAN+U was typically a third of HSE06's."]}, "run_times": {"this_property": ["r²SCAN+U single point with band energies, 8 runs (30 atoms, 144 k-points, spin-polarised): from 89 s (bands at 26 k-points) to 4.6 min (bands at 257 k-points) on 16 vCPUs, summing to 24 min.", "BoltzTraP2, band interpolation and Boltzmann transport (30 atoms, 8 bands, 485 irreducible k-points): 13 s on 4 vCPUs (AMD EPYC).", "Together these used 6.4 vCPU-hours."]}}